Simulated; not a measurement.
{"formula": "Li3Pm2TmSe6", "space_group": "C2/m", "property": "effective masses", "method": {"name": "r²SCAN without spin–orbit coupling or phonons, as the bare bands' conductivity masses, averaged over each edge's carriers at 300 K", "program": "Our DFT code and BoltzTraP2 26.3.1", "known_error": "We have no test with 4f electrons in the core, and in our tests against HSE06 with spin–orbit coupling, r²SCAN's mean masses were 8% off for the electrons of 12 semiconductors and 13% off for the holes of nine, which were mostly too light."}, "notes": ["A carrier's mass is the harmonic mean over directions.", "The distance to the next band is the least at one k-point, among the states within 0.1 eV of the edge.", "Real 4f levels, which are left out, can lie within the gap, and then take the place of a band edge.", "Coordinates of k are in the reciprocal axes of the conventional cell.", "The remaining notes are on the crystal's structure and ground state.", "Pm and Tm are calculated as trivalent, with their 4f electrons held in the core, so those moments and levels are left out. Their PAW files are pslibrary's, regenerated with an added f projector that was set by agreement with VASP.", "Tm's empty 4f level may really lie below the conduction band, and narrow the gap.", "The gap in r²SCAN is typically 20 to 30% too narrow, by our tests."], "values": {"electron_mass_mₑ": 0.45, "electron_masses_by_direction_mₑ": {"along b": 0.42, "along a": 0.42, "normal to the ab plane": 0.53}, "electron_density_of_states_mass_mₑ": 1.2, "effective_density_of_conduction_states_at_300_K_per_cm3": 3.1e+19, "conduction_bottom_at": "zone-boundary point k = (0, 1, 0)", "distance_to_the_next_conduction_band_eV": 0.42, "hole_mass_mₑ": 0.76, "hole_masses_by_direction_mₑ": {"normal to the ab plane": 0.34, "along b": 1.9, "along a": 1.9}, "hole_density_of_states_mass_mₑ": 1.9, "effective_density_of_valence_states_at_300_K_per_cm3": 6.5e+19, "valence_top_at": "Γ", "distance_to_the_next_valence_band_eV": 0.09}, "structure": {"cell": {"a": 7.129, "b": 12.356, "c": 6.923, "beta": 109.97}, "sites": [["Li", "2a", 0, 0, 0], ["Li", "4g", 0, 0.3383, 0], ["Pm", "4h", 0, 0.1671, 0.5], ["Tm", "2d", 0, 0.5, 0.5], ["Se", "4i", 0.2604, 0, 0.7522], ["Se", "8j", 0.2459, 0.3386, 0.7543]], "relaxed_in": "r²SCAN", "starting_structure": "a calculated one from the Alexandria database"}, "ground_state": {"method": "r²SCAN", "program": "our DFT code", "energy_above_hull_meV_per_atom": 4, "magnetic_order_without_4f_moments": "none"}, "run_times": {"this_property": ["Our DFT code, r²SCAN single point with band energies, 6 runs (12 atoms, 36 k-points): from 4 s (bands at 64 k-points) to 37 s (bands at 296 k-points) on 16 vCPUs, summing to 2.4 min.", "BoltzTraP2, band interpolation and Boltzmann transport (12 atoms, 5 bands, 716 irreducible k-points): 27 s on 4 vCPUs (Intel Xeon).", "Together these used 40 vCPU-minutes."]}}